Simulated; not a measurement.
{"formula": "Ba2Ir2GeSi", "space_group": "P4mm", "property": "magnetic moments under pressure", "method": {"name": "r²SCAN+rVV10, from cells of slightly less and more volume with the shape and atoms relaxed, at 0 K", "program": "dft", "known_error": "In our tests of r²SCAN on three strongly magnetic metals, the net moment's fall with pressure was within 12% of the measured one in two of them, but three times too small in YFe₂, and in 29 crystals whose d ln m/d ln V was 1 or more, another meta-GGA found no magnetic order in half, and typically differed by a factor of two in the rest."}, "notes": ["Its molecules, chains or layers are only weakly bound to one another, so the modulus, and any slope per GPa, is rough.", "The values leave out spin–orbit coupling."], "caution": "The crystal's structure or ground state is in some doubt; see the notes after the results.", "values": {"log_moment_slope_with_log_volume": -2.4, "hydrostatic_bulk_modulus_GPa": 25.1}, "structure": {"cell": {"a": 4.148, "c": 9.727}, "sites": [["Ba", "1a", 0, 0, 0], ["Ba", "1b", 0.5, 0.5, 0.4129], ["Ir", "2c", 0.5, 0, 0.7097], ["Ge", "1a", 0, 0, 0.5712], ["Si", "1b", 0.5, 0.5, 0.8287]], "relaxed_in": "r²SCAN+rVV10", "starting_structure": "a calculated one from the Open Quantum Materials Database"}, "ground_state": {"method": "r²SCAN+rVV10", "program": "dft", "energy_above_hull_meV_per_atom": 5, "magnetic_order": "ferromagnetic", "kind_of_order_is_decided_in_this_method": false}, "notes_on_the_results": {"notes": ["With 2% less and more volume (steps of 0.02 in ln V), and the shape and atoms relaxed, in the same magnetic order, the pressure changes by +0.53 and −0.47 GPa, which is a bulk modulus of 25.1 GPa. Each 1% of volume changes a by 0.08% and c by 0.85%.", "The integral of the spin density's size, which is 0.12 μB per atom, changes by +4.30% when squeezed and by −5.29% when stretched, so d ln m/d ln V is −2.40. The net moment changes by +0.030 and −0.038 μB per formula unit.", "The remaining notes are on the crystal's structure and ground state.", "The magnetic order is undecided, since a rougher run with opposed spins, which are slight within the atomic spheres, ended near or below parallel spins and wasn't followed up. DFT often gives a metal weak moments that the real one lacks, so this one's may not be real.", "The moments vanish in a run with spin–orbit coupling, so the magnetic order that is given may exist only without it."]}, "run_times": {"this_property": ["r²SCAN+rVV10 relaxation in a fixed cell, 5 runs (6 atoms, 576 k-points, spin-polarised): from 15 s (3 steps) to 79 s (4 steps) on 16 vCPUs, summing to 3.1 min."]}}